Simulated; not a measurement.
{"formula": "RbLiMoCl6", "space_group": "C2", "property": "orbital make-up of the electronic states", "method": {"name": "r²SCAN+U+rVV10 (U = 2.7 eV on Mo), with Löwdin's projections of the states", "program": "our DFT code", "known_error": "In our tests on eleven compounds of Cr to Ni, VASP's U, which acts on other orbitals than our DFT code's, gave the d states 1 to 9 points more of the valence edge, in one made the lowest empty state another band's, and moved the d states' centre up by up to 0.4 eV and the anion's p down by up to 0.6 in the five where those were compared, while another choice of orbitals often changes a share by 10 to 60% of itself."}, "notes": ["Our DFT code projects the states on free atoms' orbitals, made orthogonal by Löwdin's method, and our own script averages over energy, so counts and shares are approximate.", "A shell's centre is the mean energy of the middle 80% of its filled states, over all its element's atoms, and its marks are the means around their 10% and 90% points. Its count includes its share of the bonds, so a formally empty shell has one too.", "Energies are from the valence-band top, and states are counted down to −17 eV. A shell may have gaps between its marks, so its centre is a mean and needn't be a level. Weight in a distant band can pull a mark far out, and the centre too.", "The U lowers the filled states of the shell that it acts on and raises the empty ones, so these figures depend on its size.", "The shares of the highest filled and the lowest empty state are means over any states that are degenerate with them. Those within 0.3 eV can differ, since a flatter band nearby can outweigh that state.", "The rest of the states lies in shells that aren't named, such as most elements' outer s, or in no orbital, as between the atoms. Most metals' empty p shells aren't projected on, so their neighbours' counts and shares take in part of that weight.", "These states are calculated without spin–orbit coupling, which would split Rb 4p.", "The remaining notes are on the crystal's structure and ground state.", "r²SCAN+U+rVV10 can choose the wrong magnetic order, or give one to a crystal that really has none.", "With a U, an order of the d orbitals can distort a crystal far more than it really does."], "caution": "The crystal's structure or ground state is in some doubt; see the notes after the results.", "values": {"filled_shells": {"Rb 4p": {"electrons_per_atom": 6.0, "centre_eV": -9.1, "lower_mark_eV": -9.1, "upper_mark_eV": -9.1}, "Mo 4d": {"electrons_per_atom": 4.4, "centre_eV": null, "lower_mark_eV": null, "upper_mark_eV": -0.3}, "Cl 3p": {"electrons_per_atom": 5.5, "centre_eV": -2.04, "lower_mark_eV": -3.8, "upper_mark_eV": -0.8}}, "shares_within_0.3_eV_of_the_valence_band_top_percent": {"Cl 3p": 63, "Mo 4d": 35, "the rest": 2}, "shares_within_0.3_eV_of_the_conduction_band_bottom_percent": {"Mo 4d": 68, "Cl 3p": 28, "the rest": 3}, "shares_of_the_highest_filled_state_percent": {"Cl 3p": 65, "Mo 4d": 33, "the rest": 1}, "shares_of_the_lowest_empty_state_percent": {"Mo 4d": 69, "Cl 3p": 26, "the rest": 5}, "other_spins_edge_below_the_valence_band_top_eV": 0.72, "other_spins_edge_above_the_conduction_band_bottom_eV": 1.18, "top_and_bottom_have_opposite_spins": false}, "structure": {"cell": {"a": 6.454, "b": 10.971, "c": 7.22, "beta": 91.02}, "sites": [["Rb", "2a", 0, 0, 0], ["Li", "2b", 0, 0.6756, 0.5], ["Mo", "2b", 0, 0.333, 0.5], ["Cl", "4c", 0.1355, 0.4959, 0.6891], ["Cl", "4c", 0.1741, 0.1905, 0.6931], ["Cl", "4c", 0.1968, 0.8229, 0.6952]], "relaxed_in": "r²SCAN+U+rVV10 (U = 2.7 eV on Mo)", "starting_structure": "a calculated one from the Alexandria database"}, "ground_state": {"method": "r²SCAN+U+rVV10", "program": "our DFT code", "energy_above_hull_meV_per_atom": 49, "magnetic_order": "ferromagnetic", "kind_of_order_is_decided_in_this_method": false}, "notes_on_the_results": {"notes": ["Part of Mo 4d lies far down, among the s bands, which pull its lower mark down to −7.6 eV, and can pull its centre too, which comes out at −3.28 eV, so neither is given as a value.", "The highest energy at which Rb 4p holds most of the states is −9.05 eV, and the next band begins 4.60 eV above that.", "The remaining notes are on the crystal's structure and ground state.", "The crystal's relaxation began in space group P312 with 9 atoms in the primitive cell, and didn't keep that symmetry.", "The magnetic order is undecided, since the lowest states are too close to rank with confidence.", "The gap depends on the order: in r²SCAN+U+rVV10 and on the same k-points, another state, with opposed spins and no net moment, has a gap that is 0.08 eV wider.", "The electrons with a U may settle in several states, and this is the lowest that a search found in this cell.", "The gap in r²SCAN+U+rVV10 may be too narrow, but a U on Mo or W can also open a gap in a crystal that is really a metal."]}, "run_times": {"this_property": ["Our DFT code, r²SCAN+U+rVV10 single point with density of states (9 atoms, 100 k-points, 800-point k-mesh for the density of states, spin-polarised): 93 s on 16 vCPUs (Intel Xeon)."]}}